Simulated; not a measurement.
{"formula": "V4Ga2C", "space_group": "Fd-3m", "property": "magnetic ground state among collinear orders", "method": {"name": "r²SCAN", "program": "dft", "known_error": "On metals of V to Ni other than oxides and halides in our tests, it told rightly whether a magnet has a net moment or is an antiferromagnet in 82 of 96, made strong magnets' net moments 14% too large on average, and gave moments to 13 of 22 that have no magnetic order. Its competing phases and elements may have used any of our builds. Put on one zero, their energies agreed within 0.13 meV per atom in nine of ten, but about one magnetic run in fifty ended in another state."}, "notes": ["The moments are spins alone, and a site's is that within a sphere whose radius is about 0.4 of its atom's shortest bond.", "A label such as V1 counts that element's sites, in the structure's order.", "Plain r²SCAN's moments in the antiferromagnetic metals that we tested were about right where the measured ones are large, but 1 to 2 μB too high where those are about 2 μB or less. Plain r²SCAN also gives moments, small or large, to many metals that have no magnetic order."], "caution": "Some of these results are doubtful; see the notes after them.", "structure": {"origin_choice": 2, "cell": {"a": 11.144}, "sites": [["V", "16c", 0, 0, 0], ["V", "48f", 0.4289, 0.125, 0.125], ["Ga", "32e", 0.2181, 0.2181, 0.2181], ["C", "16d", 0.5, 0.5, 0.5]], "relaxed_in": "r²SCAN", "starting_structure": "a calculated one from the Alexandria database"}, "values": {"magnetic_order": "antiferromagnetic", "kind_of_order_is_decided_in_this_method": true, "net_moment_μB_per_formula_unit": 0.0, "site_moments_μB": {"V1": [0.97, -0.97], "V2": {"from": -0.55, "to": 0.55}}, "list_of_orders": [{"order": "the ground state's order (spins opposed in all of the V1–V2 pairs at 2.78 Å and 2/3 of the V1–V1 pairs at 6.81 Å)", "energy_meV_per_magnetic_atom": -1.9}, {"order": "no moments", "energy_meV_per_magnetic_atom": 0}]}, "ground_state": {"method": "r²SCAN", "program": "dft", "energy_above_hull_meV_per_atom": 93}, "notes_on_the_results": {"notes": ["By their coarse meshes of k-points, the list's energies can be several meV off.", "Spins are opposed in all of the V1–V2 pairs at 2.80 Å and in 1/3 of the V1–V1 pairs at 3.94 Å. DFT often gives a metal weak moments that the real one lacks, so this one's may not be real.", "This is the lowest state found from 12 collinear starts. The list's distances and energies, per magnetic atom, are from rougher runs with fewer k-points, on the structure relaxed from parallel spins. With the two compared states relaxed and with the full k-points, this state lies 4.5 meV per magnetic atom below the state without moments. The atoms that count as magnetic here are 3/8 of the V.", "In its magnetic order, a distortion shifts atoms by up to 0.05 Å, which is averaged out in the structure that is given."]}}